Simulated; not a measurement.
{"formula": "Co2NiPt8", "space_group": "C2/m", "property": "band gap", "method": {"name": "HSE06, without phonons or spin–orbit coupling", "program": "dft", "known_error": "In our tests HSE06 closed several narrow gaps, of up to 0.3 eV, and an optical one of 0.75 eV. A zero can also be false where the real crystal has a lower symmetry."}, "notes": ["The remaining notes are on the crystal's structure and ground state.", "r²SCAN puts the magnetic metals Cr, Fe and Co too low in energy beside many of their compounds, so one that has been made can seem unstable, most of all where that element is among its competing phases.", "r²SCAN can give a metal moments that are too large, or that the real one lacks, and can choose the wrong order."], "structure": {"cell": {"a": 13.892, "b": 3.861, "c": 6.082, "beta": 105.04}, "sites": [["Co", "4i", 0.2722, 0, 0.3654], ["Ni", "2a", 0, 0, 0], ["Pt", "4i", 0.0962, 0, 0.4535], ["Pt", "4i", 0.1803, 0, 0.916], ["Pt", "4i", 0.3593, 0, 0.8063], ["Pt", "4i", 0.4528, 0, 0.2693]], "relaxed_in": "r²SCAN", "starting_structure": "a calculated one from the Alexandria database"}, "values": {"band_gap_eV": 0.0}, "ground_state": {"method": "r²SCAN", "program": "dft", "energy_above_hull_meV_per_atom": 31, "band_gap_eV": 0.0, "band_gap_with_spin_orbit_eV": 0.0, "magnetic_order": "ferromagnetic"}, "notes_on_the_results": {"notes": ["Neither spin has a gap at the Fermi level in HSE06.", "HSE06's result is from a start with a U on the d or f orbitals (but none in the result), which ends 2 meV per atom below the usual start, with no atom moved."]}, "run_times": {"this_property": ["HSE06 single point with band energies, 2 runs (11 atoms, 135 k-points, bands at 16 k-points, spin-polarised): 1.7 to 2.6 min each on 16 vCPUs (AMD EPYC).", "HSE06 single point (11 atoms, 135 k-points, spin-polarised): 1.8 min on 16 vCPUs (AMD EPYC).", "Together these used 99 vCPU-minutes."]}}